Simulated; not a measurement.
{"formula": "Ir2ZnSi", "space_group": "P4/mmm", "property": "Bader charges", "method": {"name": "r²SCAN, with Bader's analysis of the density", "program": "our DFT code", "known_error": "In our tests on over 100 crystals, our DFT code's and VASP's mean charges of an element differed by 0.01 e in the median, and by about 0.3 e at most, in perchlorates, where our DFT code's match a calculation with all the electrons."}, "notes": ["A Bader charge is not an oxidation state: in a salt it's usually smaller, and in an alloy it also counts how the atoms share the space.", "Our own script averages the atoms' charges, and gives any maximum of the density on a bond between two like atoms of a non-metal or metalloid to those atoms.", "Electrons between the atoms, as in an electride, count as an atom's unless the density has a maximum there.", "The values leave out spin–orbit coupling."], "caution": "The crystal's structure or ground state is in some doubt; see the notes after the results.", "structure": {"cell": {"a": 2.863, "c": 6.51}, "sites": [["Ir", "2g", 0, 0, 0.2788], ["Zn", "1c", 0.5, 0.5, 0], ["Si", "1d", 0.5, 0.5, 0.5]], "relaxed_in": "r²SCAN", "starting_structure": "a calculated one from the Alexandria database"}, "values": {"mean_charges_e": {"Ir": -1.14, "Zn": 0.58, "Si": 1.69}, "mean_basin_volumes_Å3": {"Ir": 18.0, "Zn": 10.6, "Si": 6.8}}, "ground_state": {"method": "r²SCAN", "program": "our DFT code", "energy_above_hull_meV_per_atom": 45, "magnetic_order": "none"}, "notes_on_the_results": {"notes": ["The remaining notes are on the crystal's structure and ground state.", "Learned potentials relaxed some other structures of this formula and put them higher, and DFT didn't calculate them, so one may still be lower."]}, "run_times": {"this_property": ["Our DFT code, r²SCAN single point with Bader charges (4 atoms, 3,920 k-points): 21 s on 4 vCPUs (AMD EPYC)."]}}